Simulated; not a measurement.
{"formula": "BaCu5In", "space_group": "I-4m2", "property": "relaxed structure and formation energy", "method": {"name": "r²SCAN", "program": "dft", "known_error": "On alloys and other crystals with few anions or none in our tests, it missed measured formation enthalpies by 0.05 eV per atom and volumes by 1.5% on average. Its competing phases and elements may have used any of our builds. Put on one zero, their energies agreed within 0.13 meV per atom in nine of ten, but about one magnetic run in fifty ended in another state."}, "notes": ["A learned potential took the relaxation's first steps, and DFT finished it. No distortion of lower symmetry was looked for, except any that an order of spins or orbitals brings, so the crystal may be unstable against one.", "The hull is built from a list of measured and predicted phases of these elements, in the same method. Most of those were relaxed by a learned potential and then loosely by DFT, which in a few left the potential's cell as it was.", "In our tests the cohesive energies of 22 transition metals missed by 0.4 eV per atom on average, and a compound carries its elements' errors in proportion.", "The states at the Fermi level are averaged over about 0.1 eV.", "A label such as Cu1 counts that element's sites, in the structure's order.", "The formation energy is relative to bcc Ba, fcc Cu and tetragonal In.", "Our list of phases has no other structure of this formula, so none was compared."], "values": {"formation_energy_eV_per_atom": 0.038, "energy_above_hull_meV_per_atom": 204, "cohesive_energy_eV_per_atom": 3.38, "band_gap_eV": 0.0, "states_at_fermi_level_per_eV_per_atom": 0.32, "unenhanced_sommerfeld_coefficient_mJ_per_K2_per_mol_of_atoms": 0.76, "density_g_per_cm3": 7.84, "volume_Å3_per_atom": 17.24, "magnetic_order": "none", "dimensions_of_bonding": 3, "is_polar": false, "nearest_neighbours_Å": {"Cu–Cu": 2.46, "Cu–In": 2.67, "Ba–Cu": 3.01}, "neighbours": {"Ba": "12 Cu (4 at 3.01 and 8 at 3.19 Å)", "Cu1": "2 In at 2.67 Å and 8 Cu at 2.80 Å", "Cu2": "6 Cu (2 at 2.46, 2 at 2.80 and 2 at 2.96 Å, the nearest two 90° apart), 2 In at 2.80 Å and 3 Ba (1 at 3.01 and 2 at 3.19 Å)", "In": "10 Cu (2 at 2.67 and 8 at 2.80 Å)"}, "shortest_distances_of_other_pairs_Å": {"Ba–In": 3.62}, "lowest_mixture_of_other_formulas": [{"formula": "Cu", "share_of_atoms": 0.714}, {"formula": "BaIn", "space_group": "Cmcm", "share_of_atoms": 0.286, "formation_energy_eV_per_atom": -0.579, "structure_is_from": "the Materials Project"}], "energy_above_that_mixture_meV_per_atom": 204}, "structure": {"cell": {"a": 6.718, "c": 5.349}, "sites": [["Ba", "2a", 0, 0, 0], ["Cu", "2c", 0, 0.5, 0.25], ["Cu", "8g", 0.317, 0.317, 0], ["In", "2d", 0, 0.5, 0.75]], "relaxed_in": "r²SCAN", "before_relaxation": {"source": "a guess, made by putting other elements into a structure that a learned potential had relaxed, and scaling its cell", "space_group": "I-4m2", "cell": {"a": 6.829, "c": 5.164}, "sites": [["Ba", "2a", 0, 0, 0], ["Cu", "2c", 0, 0.5, 0.25], ["Cu", "8g", 0.3098, 0.3098, 0], ["In", "2d", 0, 0.5, 0.75]]}}, "notes_on_the_results": {"notes": ["No lower state came from starting with parallel spins."]}, "run_times": {"relaxation_and_ground_state": ["The learned potential PET-MAD, first guess at the structure, which DFT may not use (7 atoms): 14 s on 4 vCPUs (AMD EPYC).", "r²SCAN single point, 5 runs (7 atoms): from 9 s (256 k-points, light settings) to 17 s (256 k-points, spin-polarised, light settings) on 4 vCPUs (AMD EPYC), summing to 67 s.", "r²SCAN relaxation (7 atoms, 7×7×7 k-mesh, 5 steps): 19 s on 4 vCPUs (AMD EPYC).", "r²SCAN single point with band energies (7 atoms, 360 k-points, bands at 163 k-points): 32 s on 4 vCPUs (AMD EPYC).", "Together these used 8.8 vCPU-minutes."]}}